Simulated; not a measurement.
{"formula": "MnPtHfO6", "space_group": "P4_2nm", "property": "piezoelectric response", "method": {"name": "r²SCAN+U (U = 1.7 eV on Mn), from the Berry phases and stresses of strained cells, the Born charges and the vibrations at Γ, at 0 K, with those charges from Berry phases, and with the electronic permittivity in HSE06, in its magnetic order and averaged over that order's domains", "program": "dft", "known_error": "In our tests of r²SCAN on three crystals like wurtzite, d₃₃ was 2 to 20% from the measured one, and a soft crystal's coefficients, or those whose electrons' and atoms' parts largely cancel, can be much further off; none of those tests was on a magnet."}, "notes": ["Perturbation theory here doesn't take r²SCAN with spin, so the electronic permittivity, on which k² and g rest in part, is HSE06's. In our tests HSE06's electronic permittivity was 5% below the measured one in MnO, and 7 to 25% below PBEsol+U's in four oxides.", "The coefficients are the independent ones of one structural domain, in Voigt's notation, with x along a and y in the plane of a and b. e is for a held strain, and d for a free crystal. Both change sign in the inverted crystal.", "The values leave out spin–orbit coupling.", "The remaining notes are on the crystal's structure and ground state.", "In our tests on oxides, the gap in r²SCAN with a U missed measured ones by 0.5 eV on average, and was about as often too wide as too narrow.", "r²SCAN+U can choose the wrong magnetic order, or give one to a crystal that really has none."], "caution": "Some of these results are doubtful; see the notes after them.", "structure": {"cell": {"a": 4.623, "c": 9.202}, "sites": [["Mn", "2a", 0, 0, 0], ["Pt", "2a", 0, 0, 0.3369], ["Hf", "2a", 0, 0, 0.6658], ["O", "4c", 0.1834, 0.1834, 0.1615], ["O", "4c", 0.1935, 0.1935, 0.8425], ["O", "4c", 0.208, 0.208, 0.5011]], "relaxed_in": "r²SCAN+U (U = 1.7 eV on Mn)", "starting_structure": "a calculated one from the Alexandria database"}, "values": {"largest_longitudinal_e_C_per_m2": 0.58, "largest_longitudinal_d_pC_per_N": 2.0, "largest_shear_d_pC_per_N": 2.5, "size_of_hydrostatic_d_pC_per_N": 0.4, "largest_longitudinal_g_mV_m_per_N": 13.1, "largest_thickness_coupling_k2_percent": 0.5, "largest_shear_thickness_coupling_k2_percent": 0.5, "largest_clamped_film_e31f_C_per_m2": 0.4, "largest_harvesting_figure_GPa": 1.1, "e_C_per_m2": {"e15": -0.2, "e31": -0.05, "e33": 0.58}, "d_pC_per_N": {"d15": -1.9, "d31": -0.8, "d33": 2.0}, "elastic_constants_GPa": {"C11": 284, "C12": 226, "C13": 174, "C33": 434, "C44": 102, "C66": 225}}, "ground_state": {"method": "r²SCAN+U", "program": "dft", "energy_above_hull_meV_per_atom": 67, "magnetic_order": "antiferromagnetic"}, "notes_on_the_results": {"notes": ["The longitudinal e is largest in size along c, at +0.58 C/m². Of that, +0.07 comes from the electrons with the atoms held, and +0.51 from the atoms' shifts, to which the vibration at 196 cm⁻¹ (60% Hf and 33% Pt, by kinetic energy) gives +0.46.", "A plate's most nearly longitudinal thickness vibration has a coupling k² of up to 0.5%, with the plate's normal along c. Along it, the static permittivity with the cell held is 16.8, and the stiffness against stretching is 434 GPa. A shear thickness vibration's k² is up to 0.5%, with the normal along (x, y, z) = (0.55, 0.00, 0.83). Its motion is along (x, y, z) = (0.89, 0.00, −0.46), with an e of 0.26 C/m² in size and a stiffness at zero field of 90.7 GPa. The static permittivity along that normal is 16.8.", "In a film that its substrate holds in the plane, the transverse coefficient e₃₁,f, which is the charge on its faces for a stretch in the plane, is up to 0.40 C/m² in size, with the film's normal along (x, y, z) = (0.88, 0.00, 0.48). With that normal, e₃₁,f is +0.40 C/m² for a stretch along (x, y, z) = (−0.48, 0.00, 0.88), against +0.06 for one across that. Of the +0.40, −0.02 comes from the electrons with the atoms held, and +0.42 from the atoms' shifts, to which the vibration at 644 cm⁻¹ (95% O, by kinetic energy) gives +0.45. The harvesting figure e₃₁,f²/ε is up to 1.1 GPa, with the normal along (x, y, z) = (0.88, 0.00, 0.48), where the film's relative permittivity is 16.8.", "In size, the largest longitudinal d is 2.0 pC/N, along c. The largest voltage coefficient g of a plate with electrodes on its faces, which is d over the free crystal's permittivity, both along its normal, is 13.1 mV m/N, along c. The largest shear coefficient of any cut is 2.5 pC/N in size, with the field along any direction 31° from c, and the shear in a plane that contains the field. The hydrostatic coefficient, which is the polarisation that an equal pressure on all sides gives, is 0.4 pC/N in size. For a field along the polar axis, in whichever sense gives the larger result, the least of the three principal strain coefficients is −0.8 pC/N. That is no further from zero than its error of 0.8 pC/N, so its sign isn't settled.", "For comparison, the crystal was relaxed again and calculated wholly in PBEsol, with a U of 3.9 eV on Mn. Its volume there is 0.3% smaller. Its gap on the k-mesh is then 0.42 eV. That gives a largest longitudinal e of 0.65 C/m² and d of 2.4 pC/N. That relaxation, and any run in PBEsol with phonons or Berry phases, count in this record's times, but not in its values."]}, "run_times": {"this_property": ["r²SCAN+U finite-difference Γ-point phonons with their ground state (36 atoms, 72 k-points, spin-polarised): 70 min on 16 vCPUs (Intel Xeon).", "r²SCAN+U single point with Berry-phase polarisation, 64 runs (36 atoms, spin-polarised): from 42 s (112 k-points) to 9.6 min (128 k-points) on 16 vCPUs, summing to 3.8 h.", "HSE06 single point (36 atoms, 24 k-points, spin-polarised): 2.9 min on 16 vCPUs (Intel Xeon).", "HSE06 DFPT permittivity and Born charges with their ground state (36 atoms, 24 k-points, further k-points of its own for the field's response, spin-polarised): 75 min on 32 vCPUs (Intel Xeon).", "PBEsol+U single point (36 atoms, 24 k-points, spin-polarised): 53 s on 4 vCPUs (Intel Xeon).", "PBEsol+U single point, 2 runs (36 atoms, 96 k-points, spin-polarised): 69 to 89 s each on 16 vCPUs (Intel Xeon).", "PBEsol+U relaxation (36 atoms, 60 k-points, spin-polarised, 6 steps): 89 s on 16 vCPUs (Intel Xeon).", "PBEsol+U single point with band energies, 3 runs (36 atoms, 96 k-points, spin-polarised): from 85 s (bands at 15 k-points) to 7.0 min (bands at 86 k-points) on 16 vCPUs (Intel Xeon), summing to 10 min.", "PBEsol+U DFPT Γ-point phonons, permittivity and Born charges with their ground state (36 atoms, 96 k-points, further k-points of its own for the field's response, spin-polarised): 48 min on 16 vCPUs (Intel Xeon).", "PBEsol+U single point with Berry-phase polarisation, 9 runs (36 atoms, 250 k-points, spin-polarised): 77 s to 4.2 min each on 16 vCPUs, summing to 26 min.", "Together these used 143 vCPU-hours."]}}